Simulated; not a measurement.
{"formula": "CoIr3", "space_group": "P-6m2", "property": "relaxed structure and formation energy", "method": {"name": "r²SCAN", "program": "dft", "known_error": "On magnetic metals in our tests, it missed measured formation enthalpies by 0.08 eV per atom and volumes by 2% on average. Its competing phases and elements may have used any of our builds. Put on one zero, their energies agreed within 0.13 meV per atom in nine of ten, but about one magnetic run in fifty ended in another state."}, "notes": ["A learned potential took the relaxation's first steps, and DFT finished it. No distortion of lower symmetry was looked for, except any that an order of spins or orbitals brings, so the crystal may be unstable against one.", "The values with spin–orbit coupling rest on a further run, with no atom moved and the spins started along c. All the others leave it out.", "The hull is built from a list of measured and predicted phases of these elements, in the same method. Most of those were relaxed by a learned potential and then loosely by DFT, which in a few left the potential's cell as it was.", "In our tests the cohesive energies of 22 transition metals missed by 0.4 eV per atom on average, and a compound carries its elements' errors in proportion.", "The states at the Fermi level are averaged over about 0.1 eV.", "A label such as Ir1 counts that element's sites, in the structure's order.", "The formation energy is relative to ferromagnetic fcc Co (lower in r²SCAN than its usual form) and fcc Ir.", "r²SCAN puts the magnetic metals Cr, Fe and Co too low in energy beside many of their compounds, so one that has been made can seem unstable, most of all where that element is among its competing phases. In our tests, the formation energies of CoSb, Co₂P, Zr₂Co, HfCo₂, FeGe, FeSi and Cr₃Si lay about 0.1 to 0.2 eV per atom above measured ones, but those of Pt's alloys with Cr or Fe (CrPt₃, FePt, FePt₃ and Fe₃Pt) lay about as far below.", "r²SCAN can give a metal moments that are too large, or that the real one lacks, and can choose the wrong order."], "caution": "Some of these results are doubtful; see the notes after them.", "values": {"formation_energy_eV_per_atom": 0.048, "energy_above_hull_meV_per_atom": 48, "cohesive_energy_eV_per_atom": 6.48, "band_gap_eV": 0.0, "states_at_fermi_level_per_eV_per_atom": 0.91, "unenhanced_sommerfeld_coefficient_mJ_per_K2_per_mol_of_atoms": 2.15, "density_g_per_cm3": 19.46, "volume_Å3_per_atom": 13.56, "magnetic_order": "antiferromagnetic", "kind_of_order_is_decided_in_this_method": false, "net_moment_μB_per_formula_unit": 0.0, "formation_energy_with_spin_orbit_eV_per_atom": 0.041, "band_gap_with_spin_orbit_eV": 0.0, "states_at_fermi_level_with_spin_orbit_per_eV_per_atom": 0.92, "dimensions_of_bonding": 3, "is_polar": false, "nearest_neighbours_Å": {"Co–Ir": 2.58, "Ir–Ir": 2.7}, "neighbours": {"Co": "6 Ir at 2.58 Å and 6 Co at 2.70 Å [anticuboctahedron]", "Ir1": "12 Ir (6 at 2.70 and 6 at 2.73 Å) [anticuboctahedron]", "Ir2": "3 Co at 2.58 Å and 9 Ir (6 at 2.70 and 3 at 2.73 Å) [anticuboctahedron]"}, "lowest_mixture_of_other_formulas": [{"formula": "Ir", "share_of_atoms": 0.75}, {"formula": "Co", "share_of_atoms": 0.25}], "energy_above_that_mixture_meV_per_atom": 48}, "structure": {"cell": {"a": 2.7, "c": 8.592}, "sites": [["Co", "1a", 0, 0, 0], ["Ir", "1b", 0, 0, 0.5], ["Ir", "2h", "1/3", "2/3", 0.2393]], "relaxed_in": "r²SCAN", "before_relaxation": {"source": "a calculated one from the Alexandria database", "space_group": "P-6m2", "cell": {"a": 2.715, "c": 8.663}, "sites": [["Co", "1a", 0, 0, 0], ["Ir", "1b", 0, 0, 0.5], ["Ir", "2h", "1/3", "2/3", 0.2382]]}}, "notes_on_the_results": {"notes": ["Another structure of this formula, one built by analogy with a form of NiIr₃, in space group I4/mmm, lies 45 meV per atom below the crystal. That structure has a formation energy of 0.003 eV per atom and 13.6 Å³ per atom, and is listed with 4 atoms in its primitive cell. On its own mesh of k-points, that structure's gap is zero in r²SCAN.", "The magnetic order is undecided, since the lowest states are too close to rank with confidence."]}, "run_times": {"relaxation_and_ground_state": ["The learned potential PET-OMat, first guess at the structure, which DFT may not use (4 atoms): 9 s on 4 vCPUs (AMD EPYC).", "r²SCAN single point, 10 runs: from 8 s (4 atoms, 243 k-points, spin-polarised) to 20 s (8 atoms, 675 k-points, spin-polarised, light settings) on 4 vCPUs (AMD EPYC), summing to 2.3 min.", "r²SCAN single point, 7 runs (spin-polarised): from 18 s (8 atoms, 640 k-points, light settings) to 43 s (16 atoms, 512 k-points, light settings) on 16 vCPUs (AMD EPYC), summing to 3.3 min.", "r²SCAN relaxation (4 atoms, 980 k-points, spin-polarised, 5 steps): 21 s on 4 vCPUs (AMD EPYC).", "r²SCAN relaxation, 3 runs (spin-polarised): from 13 s (8 atoms, 588 k-points, 4 steps) to 26 s (4 atoms, 5,000 k-points, 5 steps) on 16 vCPUs (AMD EPYC), summing to 61 s.", "r²SCAN single point with band energies (8 atoms, 2,500 k-points, bands at 183 k-points, spin-polarised): 40 s on 16 vCPUs (AMD EPYC).", "r²SCAN single point with density of states (8 atoms, 242 k-points, 1,936-point k-mesh for the density of states, spin-polarised): 14 s on 16 vCPUs (AMD EPYC).", "r²SCAN+SOC single point with density of states (8 atoms, 242 k-points, 1,936-point k-mesh for the density of states): 29 s on 16 vCPUs (AMD EPYC).", "Together these used 1.7 vCPU-hours."]}}